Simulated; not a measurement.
{"material": "amorphous SiO₂/largely crystalline HfO₂ with an oxide layer of 75% Nb and 25% Ca", "family": "dipole layers between amorphous silica and largely crystalline hafnia", "design": {"dopant": "Ca", "codopant": "Nb", "share": 75}, "added_cations_1e14_per_cm2": {"Ca": 1.81, "Nb": 5.44}, "method": "Learned potentials made this structure. NEP89 quenched the two films, and PET-MAD relaxed them, and then, with every mass set to 25 u, melted the middle of the stack at 5000 K, held it at 3200 K for 4.5 ps, cooled it to 1400 K in 9 ps and then to 100 K, and relaxed it. r²SCAN at 500 eV (PAW, Γ point, dipole correction) then relaxed it for up to 12 steps, towards 0.12 eV/Å. Atoms tagged 0 stayed where the potentials put them, and those tagged 2 moved as one body. The undoped stacks' and crystalline oxides' values were calculated beforehand in the DFT code, with the same PAW files. A threshold shift is the vacuum step of a blank, which is the same stack with a layer of HfO₂, less this stack's.", "check_against_measurements": "This method missed its check: for six elements, differences between mean shifts were 0.32 V off, where 0.25 was allowed and predicting no change gives 0.44. That supports a large change's direction, and not its size. The other quantities are unchecked. No measured shift was compared for Ca. No measured shift was compared for Nb.", "limits": "There is no silicon channel, gate metal or fixed charge, and the layer was put at the interface by hand. The potentials have no explicit long-range electrostatics. PET-MAD's energies favour large dipoles more than r²SCAN's do, so it probably exaggerates differences between layers. The slab's free faces can set its gap. The melt's height is fixed by an assumed volume for each oxide, which the added thickness mostly repeats.", "note": "This is one small glass. Its step scatters from glass to glass by 0.6 to 1.2 V, depending on the layer, so only the mean of many is a prediction. A state's shares are as the DFT code divides it among the atoms, and another division would give other shares.", "zero_of_the_shifts": "The blank only adds HfO₂ to HfO₂, which should shift nothing, yet its vacuum step lies 0.26 ± 0.05 V from that of the stack with no layer, for an unknown cause. So the zero of these shifts is unsure by about that much, and those from the blank were mostly more negative than the measured ones.", "threshold_shift_of_all_cells_V": {"mean": -0.289, "standard_error": 0.073, "cells": 126, "mean_from_the_stack_with_no_layer": -0.029}, "r2SCAN": {"vacuum_step_hafnia_less_silica_eV": -1.03, "slab_gap_eV": 3.047, "highest_filled_state_shares": {"O": 0.95, "Si": 0.02, "Hf": 0.01, "Nb": 0.0, "Ca": 0.01}, "lowest_empty_state_shares": {"O": 0.29, "Si": 0.01, "Hf": 0.02, "Nb": 0.68, "Ca": 0.0}, "threshold_shift_V": 0.234, "largest_force_left_eV_per_angstrom": 0.119, "dopants": {"Ca": {"effective_coordination_number": 4.98, "oxygen_bond_angstrom": 2.324, "share_of_its_oxygens_on_Si": 0.27, "share_of_its_oxygens_on_Hf": 0.45}, "Nb": {"effective_coordination_number": 4.4, "oxygen_bond_angstrom": 1.909, "share_of_its_oxygens_on_Si": 0.21, "share_of_its_oxygens_on_Hf": 0.54}}, "Si_O_Si_bridges": 44, "oxygens_on_one_Si": 8, "O_O_bonds": 0}, "structure_from_the_learned_potentials": {"cell_angstrom": [10.5, 10.5, 29.0], "elements": "O Si O O Si O O O Si O O O Si Si O O Si O O Si Si Si O O O O O O O Si Si O O Si O Si Si O Si O O O O O O O Si O O Si O Si O Si O Si O O O Si O O O Si O O Si Si O O O O O O Hf O O Hf O Hf O Hf O O Hf O O O O O O Hf O O Hf Hf O O Hf O Hf O O O O O O Hf Hf Hf O Hf O Hf Hf O Hf O O O O Hf O O O Hf Hf O O Hf O O O Hf O O Hf O O O Hf O O O O O Nb Nb O O O O Nb O O Nb O O O O O O O O Ca Nb Nb Ca O", "tags": "1110100111100111100000000110110111001101000010001111101001101001000010112221222212112121221121211111221121111122211211221122122112221211122212211111111111111111111111111", "positions_angstrom": [[0.126, 7.334, 13.931], [0.579, 8.397, 14.993], [5.898, 6.07, 9.004], [5.727, 4.44, 7.166], [4.188, 7.318, 12.82], [9.86, 3.636, 5.766], [4.069, 10.345, 7.505], [7.416, 7.842, 10.182], [2.078, 9.67, 12.756], [6.936, 3.909, 9.573], [3.529, 5.94, 12.216], [3.89, 1.062, 5.162], [5.192, 7.603, 5.95], [6.141, 1.07, 10.645], [1.165, 4.243, 9.596], [3.099, 6.023, 9.169], [1.485, 5.799, 9.096], [2.062, 2.992, 5.515], [9.553, 6.292, 5.924], [6.739, 4.906, 8.324], [4.602, 10.347, 5.96], [10.162, 10.208, 6.392], [0.714, 2.523, 7.702], [4.682, 3.587, 5.078], [3.867, 2.398, 7.421], [7.15, 2.6, 13.889], [2.834, 0.555, 12.417], [0.279, 1.008, 5.595], [8.932, 2.384, 8.816], [8.476, 8.656, 9.253], [3.622, 2.554, 5.801], [0.476, 6.334, 10.321], [5.0, 1.736, 11.578], [5.991, 8.395, 10.751], [6.201, 0.14, 6.127], [4.479, 6.776, 8.794], [10.153, 0.075, 11.244], [0.268, 1.246, 10.25], [4.22, 1.172, 8.447], [3.218, 1.196, 9.752], [7.399, 4.626, 5.19], [4.439, 8.884, 5.252], [8.222, 4.952, 7.637], [5.248, 6.187, 5.156], [5.712, 1.273, 9.079], [1.017, 6.368, 7.632], [5.783, 4.693, 5.573], [9.318, 7.638, 8.26], [2.686, 3.03, 11.709], [0.234, 4.762, 10.876], [3.118, 8.47, 12.513], [3.392, 1.632, 11.338], [0.818, 9.593, 11.765], [8.778, 4.847, 6.09], [6.19, 9.991, 10.986], [7.301, 9.563, 6.63], [8.658, 9.953, 5.851], [2.095, 4.157, 17.727], [9.22, 9.632, 10.317], [10.303, 7.266, 7.016], [7.546, 1.842, 10.943], [10.142, 0.188, 7.946], [4.367, 7.405, 7.321], [8.202, 3.063, 10.078], [7.586, 9.566, 8.232], [0.325, 8.695, 6.362], [10.347, 1.604, 8.714], [0.586, 2.57, 6.087], [9.252, 4.04, 10.876], [6.732, 8.081, 6.227], [9.51, 0.818, 12.585], [4.712, 8.068, 9.793], [8.784, 9.433, 21.908], [5.285, 6.71, 22.107], [1.786, 8.184, 23.492], [0.034, 8.144, 19.979], [3.527, 1.788, 23.916], [0.032, 0.348, 22.386], [5.278, 4.181, 21.91], [0.032, 5.597, 22.393], [1.711, 6.595, 18.748], [5.287, 8.183, 23.497], [3.712, 5.361, 20.285], [0.425, 2.999, 19.356], [7.033, 0.346, 22.394], [4.014, 8.066, 19.596], [7.031, 1.786, 23.922], [8.185, 5.009, 15.551], [0.035, 9.479, 23.86], [1.783, 6.71, 22.105], [8.872, 0.352, 18.145], [8.56, 4.21, 19.842], [1.782, 1.46, 22.1], [6.423, 10.178, 17.804], [8.779, 2.933, 23.497], [2.086, 8.608, 19.852], [3.348, 0.037, 20.29], [6.513, 8.086, 19.658], [7.217, 1.514, 18.37], [3.09, 2.792, 19.91], [1.779, 2.932, 23.494], [7.038, 9.48, 23.87], [2.089, 4.932, 14.769], [5.506, 4.61, 15.804], [3.534, 7.04, 23.916], [6.672, 2.646, 16.703], [9.94, 2.732, 15.214], [1.885, 4.58, 19.688], [0.214, 3.213, 17.259], [2.236, 5.933, 16.668], [0.031, 1.785, 23.918], [3.533, 5.597, 22.391], [8.784, 6.71, 22.106], [10.119, 6.714, 18.492], [1.696, 1.217, 19.341], [8.782, 1.463, 22.104], [9.005, 9.558, 19.737], [8.86, 8.252, 18.123], [3.537, 9.482, 23.868], [0.036, 7.037, 23.921], [7.098, 2.797, 20.036], [8.125, 9.412, 16.621], [5.29, 9.43, 21.911], [5.283, 1.459, 22.108], [6.962, 5.442, 20.355], [8.786, 8.184, 23.494], [7.032, 5.595, 22.395], [8.693, 3.177, 17.968], [10.406, 5.386, 20.188], [3.532, 0.346, 22.39], [7.022, 4.228, 23.871], [1.789, 9.431, 21.907], [1.563, 7.755, 16.141], [5.279, 2.934, 23.496], [7.189, 0.118, 20.273], [0.09, 0.311, 20.281], [5.386, 9.714, 19.6], [8.773, 4.182, 21.913], [7.037, 7.036, 23.922], [1.779, 4.181, 21.911], [5.371, 6.483, 19.246], [0.025, 4.228, 23.867], [3.528, 4.231, 23.868], [5.203, 1.523, 19.107], [4.334, 1.618, 15.552], [8.489, 5.555, 18.362], [5.222, 7.496, 16.06], [5.491, 2.871, 15.047], [4.014, 6.473, 17.351], [1.858, 9.842, 18.401], [6.399, 6.446, 17.432], [9.901, 9.186, 15.746], [2.764, 4.447, 13.043], [1.39, 1.615, 17.366], [5.622, 7.675, 12.164], [7.186, 4.67, 16.938], [4.384, 8.995, 16.478], [1.584, 9.634, 14.322], [6.908, 8.218, 15.608], [8.052, 0.485, 15.264], [0.141, 5.39, 16.861], [4.305, 3.641, 13.674], [5.402, 4.298, 18.588], [0.764, 4.635, 12.399], [2.707, 10.488, 16.278], [8.754, 1.691, 14.171], [5.026, 3.196, 19.961], [10.171, 5.306, 14.408], [4.391, 7.03, 14.394]]}, "structure_after_r2SCAN": {"cell_angstrom": [10.5, 10.5, 29.0], "elements": "O Si O O Si O O O Si O O O Si Si O O Si O O Si Si Si O O O O O O O Si Si O O Si O Si Si O Si O O O O O O O Si O O Si O Si O Si O Si O O O Si O O O Si O O Si Si O O O O O O Hf O O Hf O Hf O Hf O O Hf O O O O O O Hf O O Hf Hf O O Hf O Hf O O O O O O Hf Hf Hf O Hf O Hf Hf O Hf O O O O Hf O O O Hf Hf O O Hf O O O Hf O O Hf O O O Hf O O O O O Nb Nb O O O O Nb O O Nb O O O O O O O O Ca Nb Nb Ca O", "tags": "1110100111100111100000000110110111001101000010001111101001101001000010112221222212112121221121211111221121111122211211221122122112221211122212211111111111111111111111111", "positions_angstrom": [[0.411, 7.197, 13.676], [0.79, 8.229, 14.796], [5.894, 6.063, 9.003], [5.727, 4.44, 7.166], [4.271, 7.2, 12.704], [9.86, 3.636, 5.766], [4.069, 10.345, 7.505], [7.45, 7.809, 10.149], [2.207, 9.568, 12.616], [6.944, 3.905, 9.571], [3.629, 5.859, 12.028], [3.89, 1.062, 5.162], [5.192, 7.603, 5.95], [6.194, 1.031, 10.598], [1.193, 4.235, 9.535], [3.1, 6.033, 9.158], [1.493, 5.803, 9.084], [2.062, 2.992, 5.515], [9.553, 6.292, 5.924], [6.739, 4.906, 8.324], [4.602, 10.347, 5.96], [10.162, 10.208, 6.392], [0.714, 2.523, 7.702], [4.682, 3.587, 5.078], [3.867, 2.398, 7.421], [7.334, 2.461, 13.696], [2.934, 0.484, 12.382], [0.279, 1.008, 5.595], [8.938, 2.385, 8.789], [8.487, 8.647, 9.233], [3.622, 2.554, 5.801], [0.479, 6.312, 10.305], [5.064, 1.694, 11.541], [6.039, 8.362, 10.728], [6.201, 0.14, 6.127], [4.479, 6.776, 8.794], [10.271, -0.01, 11.164], [0.309, 1.229, 10.222], [4.22, 1.172, 8.447], [3.235, 1.126, 9.74], [7.399, 4.626, 5.19], [4.439, 8.884, 5.252], [8.222, 4.952, 7.637], [5.248, 6.187, 5.156], [5.728, 1.262, 9.048], [1.017, 6.368, 7.632], [5.783, 4.693, 5.573], [9.318, 7.638, 8.26], [2.727, 2.943, 11.62], [0.27, 4.728, 10.827], [3.26, 8.396, 12.363], [3.464, 1.56, 11.306], [0.976, 9.514, 11.587], [8.778, 4.847, 6.09], [6.244, 9.958, 10.958], [7.301, 9.563, 6.63], [8.658, 9.953, 5.851], [2.357, 3.982, 17.479], [9.271, 9.589, 10.285], [10.303, 7.266, 7.016], [7.596, 1.799, 10.895], [10.142, 0.188, 7.946], [4.367, 7.405, 7.321], [8.215, 3.056, 10.058], [7.586, 9.566, 8.232], [0.325, 8.695, 6.362], [10.347, 1.604, 8.714], [0.586, 2.57, 6.087], [9.284, 4.017, 10.843], [6.732, 8.081, 6.227], [9.652, 0.668, 12.522], [4.74, 8.067, 9.786], [9.058, 9.201, 21.64], [5.559, 6.478, 21.839], [2.06, 7.953, 23.225], [0.298, 7.948, 19.721], [3.801, 1.557, 23.649], [0.305, 0.116, 22.119], [5.552, 3.949, 21.642], [0.306, 5.365, 22.126], [1.971, 6.403, 18.518], [5.561, 7.952, 23.229], [3.994, 5.124, 20.022], [0.683, 2.802, 19.1], [7.307, 0.114, 22.126], [4.264, 7.849, 19.384], [7.304, 1.554, 23.654], [8.408, 4.822, 15.319], [0.309, 9.248, 23.592], [2.057, 6.478, 21.837], [9.11, 0.135, 17.895], [8.843, 3.965, 19.579], [2.055, 1.229, 21.833], [6.661, 9.971, 17.54], [9.053, 2.701, 23.23], [2.344, 8.41, 19.59], [3.607, -0.166, 20.021], [6.765, 7.887, 19.399], [7.46, 1.307, 18.091], [3.356, 2.59, 19.634], [2.053, 2.7, 23.226], [7.312, 9.248, 23.602], [2.235, 4.748, 14.627], [5.758, 4.502, 15.574], [3.808, 6.808, 23.649], [6.874, 2.485, 16.452], [10.179, 2.583, 15.026], [2.153, 4.374, 19.441], [0.49, 3.031, 17.003], [2.491, 5.785, 16.471], [0.305, 1.554, 23.65], [3.806, 5.365, 22.124], [9.058, 6.479, 21.838], [10.363, 6.509, 18.264], [1.964, 1.017, 19.084], [9.056, 1.231, 21.837], [9.266, 9.356, 19.473], [9.092, 8.034, 17.885], [3.811, 9.251, 23.6], [0.31, 6.806, 23.653], [7.364, 2.575, 19.766], [8.314, 9.169, 16.391], [5.564, 9.199, 21.644], [5.557, 1.227, 21.84], [7.217, 5.202, 20.092], [9.06, 7.952, 23.227], [7.306, 5.364, 22.127], [8.946, 2.954, 17.699], [10.672, 5.172, 19.933], [3.806, 0.115, 22.123], [7.296, 3.997, 23.603], [2.063, 9.2, 21.639], [1.746, 7.581, 15.96], [5.553, 2.702, 23.228], [7.444, -0.093, 20.003], [0.365, 0.103, 20.014], [5.634, 9.502, 19.339], [9.047, 3.951, 21.645], [7.31, 6.804, 23.654], [2.053, 3.949, 21.643], [5.631, 6.281, 19.022], [0.298, 3.996, 23.6], [3.802, 4.0, 23.6], [5.454, 1.324, 18.831], [4.532, 1.486, 15.308], [8.744, 5.332, 18.132], [5.448, 7.279, 15.861], [5.68, 2.751, 14.816], [4.28, 6.265, 17.176], [2.135, 9.65, 18.133], [6.678, 6.281, 17.21], [10.06, 8.97, 15.494], [2.908, 4.362, 12.906], [1.664, 1.439, 17.113], [5.728, 7.594, 12.125], [7.426, 4.482, 16.717], [4.643, 8.778, 16.339], [1.748, 9.506, 14.182], [7.111, 7.994, 15.327], [8.239, 0.366, 15.182], [0.387, 5.213, 16.655], [4.471, 3.588, 13.499], [5.668, 4.089, 18.309], [0.873, 4.542, 12.303], [2.999, 10.327, 16.058], [8.922, 1.56, 14.063], [5.297, 3.002, 19.693], [10.361, 5.204, 14.264], [4.411, 6.858, 14.274]]}, "run_times": ["melt and quench of 2 cells with the learned potential PET-MAD, 64 runs (169 atoms): 3,051 to 6,367 s each on 4 vCPUs (AMD EPYC).", "r²SCAN relaxation, 128 runs (169 atoms): 98 to 828 s each on 16 vCPUs (AMD EPYC, Intel Xeon).", "HSE06 single point, 3 runs (169 atoms): 492 to 898 s each on 16 vCPUs (AMD EPYC, Intel Xeon)."]}